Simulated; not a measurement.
{"formula": "Bi2AlCrO6", "space_group": "R3", "property": "magnetocrystalline anisotropy and orbital moments", "method": {"name": "r²SCAN with spin–orbit coupling, in the projected form, by second variation", "program": "dft", "known_error": "On insulators with first-row d³ or high-spin d⁵ ions in our tests, it missed the measured anisotropy by up to 0.35 meV per magnetic atom. On eight of those in the DFT code, second variation missed by up to 0.13 meV, which was half of that crystal's measured value, and gave the wrong sign for one with a tiny anisotropy. r²SCAN has no unique form for spins that can tilt. On 60 random magnets with small cells, in the DFT code but with older PAW data and coarser k-meshes, the spin–orbit part in its multicollinear form, which we trust less, differed from the projected form's by a median of 21%, and had the other sign for 6. In the projected form, second variation came within 10% of self-consistent runs for 56 of the 58 of those that had both."}, "notes": ["These values belong to the calculated collinear order, which may well not be the real one, and another order would have others.", "Spin–orbit coupling is added to the collinear state by second variation. In r²SCAN the spin moments within atomic spheres are Cr ±2.38 μB. This calculation leaves out the U, so its moments and gap differ from the ground state's. Without spin–orbit coupling, and on a rough k-mesh, the gap is about 2.6 eV.", "With so heavy an element, second variation can be a third off a self-consistent result.", "The anisotropy is for 0 K, and includes the dipolar energy. We haven't tested the orbital moments against measurements.", "The remaining notes are on the crystal's structure and ground state.", "In our tests on oxides, the gap in r²SCAN with a U missed measured ones by 0.5 eV on average, and was about as often too wide as too narrow.", "With spin–orbit coupling a gap in r²SCAN+U is usually too narrow, so it needn't be nearer the real one than the gap without.", "r²SCAN+U can choose the wrong magnetic order, or give one to a crystal that really has none."], "caution": "Some of these results are doubtful; see the notes after them.", "structure": {"cell": {"a": 5.449, "c": 13.479}, "sites": [["Bi", "3a", 0, 0, 0], ["Bi", "3a", 0, 0, 0.4988], ["Al", "3a", 0, 0, 0.2235], ["Cr", "3a", 0, 0, 0.7219], ["O", "9b", 0.1171, 0.3399, 0.2932], ["O", "9b", 0.1217, 0.7676, 0.796]], "relaxed_in": "r²SCAN+U (U = 1 eV on Cr)", "starting_structure": "a calculated one from the Alexandria database"}, "values": {"anisotropy_constant_MJ_per_m3": 0.042, "anisotropy_energy_meV_per_magnetic_atom": 0.03, "easy_axis": "c", "direction_is_clear_of_the_known_error": false, "orbital_moments_μB": {"spins along c": {"Cr": -0.026}, "spins along a": {"Cr": -0.027}}}, "ground_state": {"method": "r²SCAN+U", "program": "dft", "energy_above_hull_meV_per_atom": 39, "magnetic_order": "antiferromagnetic"}, "notes_on_the_results": {"notes": ["In the calculated order, spins are parallel out to 5.45 Å, and opposed in all of the Cr–Cr pairs at 5.48 Å and in all at 7.73 Å. The real crystal's pattern can be another.", "The easy axis comes out as c. Spins at right angles to it, along a, cost 0.0300 meV per magnetic atom more, so K = 0.042 MJ/m³, to within about 0.001 from the k-points and their smearing. K is less than semilocal functionals usually miss by in an insulator, so which direction is easier isn't settled.", "In meV per magnetic atom, the energy along a less that along c is made of +0.053 from spin–orbit coupling in second variation and −0.023 from the dipolar fields between the atoms (without a sample's shape). Half the change in each element's spin–orbit energy is Bi +0.088, Al +0.000, Cr −0.025, O +0.000. That splits what two elements cause together equally between them, and would add up to the first part if second order were exact.", "Orbital moments are means over a site's atoms, projected on orthogonalised (Löwdin) atomic orbitals, in second variation, and positive where parallel to the atom's spin.", "The dipolar part is summed over the spin density of the run without spin–orbit coupling. It leaves out each atom's field on itself, taking an atom to be all the points that lie nearest to it. With touching spheres as the atoms, it would be −0.021 meV per magnetic atom, in place of −0.023.", "In its projected form, r²SCAN sees the spin density only along the direction that is being tested, so a tilt of the spins away from that direction has no exchange field.", "The finest k-mesh has 392 points, with a smearing of 0.05 eV. The directions are compared by their free energies at that smearing. The PAW data and the cutoff, of 594 eV, are the defaults of the DFT code."]}, "run_times": {"this_property": ["r²SCAN single point (20 atoms, 49 k-points, spin-polarised): 23 s on 4 vCPUs (Intel Xeon).", "NumPy and SciPy, dipolar sum over the spin density: 15 s on 4 vCPUs (Intel Xeon).", "r²SCAN single point with force-theorem magnetic anisotropy, continued from the converged state, 2 runs (20 atoms, 49 k-points, spin-polarised): 62 s and 3.1 min (392-point k-mesh for the non-self-consistent bands) on 4 vCPUs (Intel Xeon).", "Together these used 19 vCPU-minutes."]}}